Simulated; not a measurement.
{"formula": "Cs3Rb2KH6", "space_group": "C2/m", "property": "Bader charges", "method": {"name": "r²SCAN+rVV10, with Bader's analysis of the density", "program": "our DFT code", "known_error": "In our tests on over 100 crystals, our DFT code's and VASP's mean charges of an element differed by 0.01 e in the median, and by about 0.3 e at most, in perchlorates, where our DFT code's match a calculation with all the electrons."}, "notes": ["A Bader charge is not an oxidation state: in a salt it's usually smaller, and in an alloy it also counts how the atoms share the space.", "Our own script averages the atoms' charges, and gives any maximum of the density on a bond between two like atoms of a non-metal or metalloid to those atoms.", "The remaining notes are on the crystal's structure and ground state.", "The gap in r²SCAN+rVV10 is typically 20 to 30% too narrow, by our tests."], "values": {"mean_charges_e": {"Cs": 0.75, "Rb": 0.77, "K": 0.8, "H": -0.77}, "mean_basin_volumes_Å3": {"Cs": 41.2, "Rb": 31.7, "K": 25.1, "H": 20.3}}, "structure": {"cell": {"a": 18.746, "b": 4.261, "c": 8.625, "beta": 104.19}, "sites": [["Cs", "2a", 0, 0, 0], ["Cs", "4i", 0.3329, 0, 0.6646], ["Rb", "4i", 0.3346, 0, 0.1691], ["K", "2c", 0, 0, 0.5], ["H", "4i", 0.1586, 0, 0.5894], ["H", "4i", 0.17, 0, 0.0749], ["H", "4i", 0.4975, 0, 0.2685]], "relaxed_in": "r²SCAN+rVV10", "starting_structure": "a calculated one from the Alexandria database"}, "ground_state": {"method": "r²SCAN+rVV10", "program": "our DFT code", "energy_above_hull_meV_per_atom": 13, "magnetic_order": "none"}, "run_times": {"this_property": ["Our DFT code, r²SCAN+rVV10 single point with Bader charges (12 atoms, 135 k-points): 15 s on 16 vCPUs (Intel Xeon)."]}}